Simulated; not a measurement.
{"fragment": "Co(tmeda)", "formula": "CoC6H16N2", "abbreviations": {"tmeda": "tetramethylethylenediamine, C6H16N2"}, "face": "CoSi₂(111)", "about": "Part of a network of reactions for the thermal atomic layer deposition of CoSi2 on itself. The slab was cut from the crystal at rev-vdW-DF2's lattice (a = 5.349 Å), and is 10.7 Å thick, with its lowest 50% of atoms held and Si outermost. In rev-vdW-DF2 it had the lowest surface energy of 18 endings of 9 low-index faces that aren't polar, each in its smallest cell, at chemical potentials midway between those of the film's equilibria with its two neighbouring solids. In rev-vdW-DF2's tests of this slab with Cl, CO and an adatom, a finer k-mesh than the energies' moved an energy of adsorption by up to 0.02 eV (1.6%), a wider cell (where the site was the same) by 0.01 eV (1.2%), and more held layers by 0.09 eV (7.5%), where the percentages are of those energies' mean size.", "method": "Plane-wave PAW DFT. rev-vdW-DF2 made the structures and vibrations, from starts that learned potentials proposed, and r²SCAN+rVV10, optB88-vdW and RPBE are single points on those structures. optB88-vdW is close kin to rev-vdW-DF2, so their agreement shows little, and RPBE has no dispersion, so it binds large fragments too weakly. A star marks what is adsorbed. Each fragment is alone in its cell on a clean face, where a film that grows is crowded and rough. Energies are electronic, with no zero-point energy unless they say so. The slab is Co36Si72, with its lowest 54 atoms held, in a cell of 1.12 nm² by 30 Å, with a dipole correction. Its k-mesh is 2×2 shifted for structures and 3×3 shifted for energies, which are extrapolated from a Gaussian smearing of 0.2 eV. Each energy had a search for lower electronic states. rev-vdW-DF2's also tested for a magnet, and the other methods have spin only where it found one. Free molecules and solids were relaxed in rev-vdW-DF2 too, in cells and meshes of their own, and each method has one cutoff for them and the slab. Atoms count as bonded within 1.22 times the sum of their covalent radii plus 0.1 Å, and hollows of different stacking aren't told apart. Wavenumbers are with the slab held still, so by the reduced mass the stretch of a bond to one of its atoms is too low, by up to about half where that atom is much the lighter.", "search": "The learned potential PET-MAD relaxed 112 starts, which were made by docking it at random sites. It then tried 96 changes to the lowest. Another learned potential relaxed 144 more starts. DFT relaxed 3 of the proposed structures.", "known_errors": ["Against 9 binding energies of H, O and small molecules on Ru, Rh and Ir, derived from measurements, the mean absolute error was 0.33 eV (29% of the mean size) in rev-vdW-DF2, 0.49 (43%) in r²SCAN+rVV10, 0.33 (29%) in optB88-vdW and 0.29 (25%) in RPBE. In rev-vdW-DF2, all of them were too strong. RPBE's error is mostly that of NH₃ and two alkanes, which it binds too weakly or not at all. In rev-vdW-DF2, 7 differences between them of over 0.2 eV (0.61 on average) were 25% off, and 100% had the right sign. So rev-vdW-DF2 missed our pass mark (0.2 eV and 25%, with differences under 50% off and 85% right in sign). Trends between faces are barely tested. No measured case had a halogen, a precursor or a large ligand, or was on Mo or a compound.", "In all 26 whole reactions that were checked against tabulated enthalpies (of metal halides, carbonyls and RuO₄), all four methods put the way from the gaseous precursor to the film too far uphill, by a mean 1.6 to 1.9 eV a molecule (47% to 57% of the mean size). Their spread doesn't show this error, and how it's shared among the steps is unknown.", "A random 75 early fragments were searched again, about three times as hard and from another seed. In rev-vdW-DF2 that found a state over 0.1 eV lower (3% of a mean formation energy) in 6 of them, by at most 0.8 eV. The larger ones among them had had about 50 to 65 starts on PET-MAD, where later ones have 112."], "first_starts_that_became_something_else_on_PET-MAD": {"CoH(CH3N(CH2)CH2CH2N(CH3)CH3)*": 1}, "formation_energy_eV": {"reaction": "Co(solid) + 6 CH4(g) + 2 NH3(g) → Co(tmeda)* + 7 H2(g)", "rev-vdW-DF2": 3.73, "r²SCAN+rVV10": 4.39, "optB88-vdW": 3.65, "RPBE": 6.59, "range": "2.94 eV, 64% of their mean size (0.74 eV without RPBE)", "signs": "agree"}, "in_rev-vdW-DF2": {"bonded": "Co to 3 Co and 4 Si; N to 1 Si", "bonds_to_the_slab_Å": {"Co1–Si(s)": [2.29, 2.29, 2.3, 2.32], "Co1–Co(s)": [2.57, 2.62, 2.63], "N6–Si(s)": [2.33]}, "own_bonds_Å": {"C2–N6": 1.48, "N6–C7": 1.48, "N6–C11": 1.49, "C11–C14": 1.53, "Co1–N17": 2.08, "C14–N17": 1.5, "N17–C18": 1.49, "N17–C22": 1.48}, "bader_charge_e": 0.08, "bader_charges_e": {"Co1": -0.04, "C2": 0.29, "N6": -0.99, "C7": 0.3, "C11": 0.28, "C14": 0.29, "N17": -0.91, "C18": 0.29, "C22": 0.29}, "work_function_eV": {"clean": 5.15, "with_it": 3.28}, "d_band_centre_of_the_bonded_atoms_when_clean_eV": -1.26, "largest_move_of_a_slab_atom_Å": 0.18, "wavenumbers_cm-1": "57 68 70 113 146 152 171 183 194 209 222 250 256 265 289 303 312 320 344 417 446 458 482 508 764 798 850 959 974 1000 1013 1040 1054 1076 1087 1124 1138 1164 1171 1218 1224 1264 1302 1333 1377 1386 1393 1408 1411 1417 1420 1422 1426 1430 1436 1441 1442 1451 1456 2875 2878 2885 2892 2895 2901 2940 2970 2995 3005 3008 3012 3032 3041 3047 3050", "poses_and_their_eV_above_it_on_the_structures_mesh": [["Co to 3 Co and 4 Si; N to 1 Si", 0.0], ["Co to 3 Co and 4 Si; N to 1 Si", 0.14], ["Co to 3 Co and 4 Si", 0.21]], "structure_Å": "Co1 0.00 0.00 0.75; C2 4.06 -3.46 2.82; H3 4.10 -3.52 3.92; H4 5.04 -3.70 2.40; H5 3.33 -4.18 2.42; N6 3.68 -2.09 2.41; C7 4.67 -1.14 2.95; H8 4.50 -0.13 2.56; H9 4.64 -1.14 4.05; H10 5.67 -1.45 2.61; C11 2.28 -1.83 2.86; H12 1.62 -2.29 2.10; H13 2.13 -2.37 3.81; C14 1.93 -0.36 3.04; H15 2.16 -0.05 4.09; H16 2.52 0.28 2.37; N17 0.50 -0.01 2.77; C18 0.29 1.38 3.27; H19 -0.74 1.68 3.07; H20 0.49 1.42 4.36; H21 0.97 2.06 2.75; C22 -0.42 -0.91 3.52; H23 -1.45 -0.58 3.33; H24 -0.20 -0.87 4.60; H25 -0.32 -1.94 3.16; Si(s) 0.01 0.02 -1.54; Co(s) 1.89 -1.07 -0.73; Co(s) -0.01 2.20 -0.67; Co(s) -1.88 -1.05 -0.65; Si(s) -0.01 -2.19 0.07; Si(s) -1.92 1.13 0.18; Si(s) 1.90 1.12 0.01; Si(s) 3.77 -2.13 0.08"}, "run_times": ["a search for a fragment's poses with the learned potential PET-MAD (133 atoms): 1,044 s on 16 vCPUs (AMD EPYC).", "relaxations with a learned potential, and not DFT (133 atoms): 34 s on one shared H100.", "rev-vdW-DF2 relaxation of a slab, 4 runs (108 to 133 atoms): 32 to 761 s each on 16 vCPUs (AMD EPYC, Intel Xeon).", "rev-vdW-DF2 single point on a slab, with a search for lower electronic states, 3 runs (108 to 133 atoms): 27 to 593 s each on 16 vCPUs (AMD EPYC).", "r²SCAN+rVV10 single point on a slab, with a search for lower electronic states, 2 runs (108 to 133 atoms): 159 to 181 s each on 16 vCPUs (AMD EPYC).", "optB88-vdW single point on a slab, with a search for lower electronic states, 2 runs (108 to 133 atoms): 43 to 124 s each on 16 vCPUs (AMD EPYC).", "RPBE single point on a slab, with a search for lower electronic states, 2 runs (108 to 133 atoms): 38 to 44 s each on 16 vCPUs (AMD EPYC).", "rev-vdW-DF2 force constants of an adsorbate by finite differences in the DFT code, 5 runs (133 atoms): 556 to 803 s each on 16 vCPUs (AMD EPYC, Intel Xeon)."]}